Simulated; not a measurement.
{"formula": "Mo2Co3Ga", "space_group": "P6_3/mmc", "property": "Bader charges", "method": {"name": "r²SCAN, with Bader's analysis of the density", "program": "our DFT code", "known_error": "In our tests on over 100 crystals, our DFT code's and VASP's mean charges of an element differed by 0.01 e in the median, and by about 0.3 e at most, in perchlorates, where our DFT code's match a calculation with all the electrons."}, "notes": ["A Bader charge is not an oxidation state: in a salt it's usually smaller, and in an alloy it also counts how the atoms share the space.", "Our own script averages the atoms' charges, and gives any maximum of the density on a bond between two like atoms of a non-metal or metalloid to those atoms.", "Electrons between the atoms, as in an electride, count as an atom's unless the density has a maximum there.", "The remaining notes are on the crystal's structure and ground state.", "r²SCAN puts the magnetic metals Cr, Fe and Co too low in energy beside many of their compounds, so one that has been made can seem unstable, most of all where that element is among its competing phases.", "r²SCAN can give a metal moments that are too large, or that the real one lacks, and can choose the wrong order."], "structure": {"cell": {"a": 4.735, "c": 7.92}, "sites": [["Mo", "4f", "1/3", "2/3", 0.0683], ["Co", "6h", 0.8275, 0.655, 0.25], ["Ga", "2a", 0, 0, 0]], "relaxed_in": "r²SCAN", "starting_structure": "a calculated one, made by putting other elements into a structure from the Materials Project or the Crystallography Open Database and relaxing it with the learned potential PET-OMat"}, "values": {"mean_charges_e": {"Mo": 0.43, "Co": -0.25, "Ga": -0.13}, "mean_basin_volumes_Å3": {"Mo": 15.1, "Co": 11.4, "Ga": 12.3}}, "ground_state": {"method": "r²SCAN", "program": "our DFT code", "energy_above_hull_meV_per_atom": 80, "magnetic_order": "ferromagnetic"}, "run_times": {"this_property": ["Our DFT code, r²SCAN single point with Bader charges (12 atoms, 968 k-points, spin-polarised): 59 s on 16 vCPUs (Intel Xeon)."]}}